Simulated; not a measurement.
{"material": "amorphous Hf₄₈Y₃₅Al₁₁Ti₆ oxide", "nominal_atomic_percent": {"Al": 3.97, "Hf": 17.33, "O": 63.9, "Ti": 2.17, "Y": 12.64}, "how_its_cells_were_made": "The learned potential PET-MAD-S 1.6 cooled 6 melts of about 99 atoms (starting temperature 3900 to 4500 K) at 87 to 99 K/ps, with its pressure corrected to DFT's, to 45% of their starting temperature, and then to 300 K in a few ps. VASP, in r²SCAN+rVV10 without spin, then relaxed each glass's atoms and volume at 0 K. Springs kept the hot anions from pairing. So fast a quench leaves more disorder than a real glass has, and the composition may really crystallise or unmix.", "cell": "Number 2 of 6. One cell's values scatter about the glass's.", "atoms_in_the_cell": {"Al": 4, "Hf": 17, "O": 62, "Ti": 2, "Y": 12}, "structure": {"method": "A learned potential's quench, last relaxed in r²SCAN+rVV10 by our DFT code.", "cubic_cell_side_angstrom": 10.67, "positions_angstrom": {"Al": [[10.36, 10.55, 6.29], [8.41, 0.06, 7.94], [10.44, 4.86, 7.15], [10.36, 10.22, 9.71]], "Hf": [[1.87, 5.38, 5.29], [4.83, 6.68, 10.45], [2.65, 9.28, 9.36], [1.45, 5.29, 9.66], [4.64, 2.21, 4.85], [0.15, 7.82, 7.31], [8.44, 10.41, 1.31], [7.43, 3.24, 7.39], [7.32, 0.49, 4.68], [6.38, 9.29, 10.0], [4.89, 0.77, 7.67], [1.26, 0.68, 1.34], [3.55, 6.95, 7.65], [7.08, 8.18, 6.85], [3.51, 7.39, 2.74], [8.88, 5.43, 4.66], [6.0, 4.88, 2.17]], "O": [[2.93, 2.01, 3.93], [5.37, 3.28, 1.19], [4.5, 8.41, 9.02], [8.61, 9.87, 3.23], [4.8, 4.02, 3.79], [8.94, 4.15, 6.34], [3.7, 9.25, 3.33], [8.45, 1.83, 3.67], [7.7, 8.53, 1.0], [2.81, 3.75, 8.88], [10.05, 4.1, 3.63], [3.72, 2.44, 6.77], [7.56, 4.53, 3.35], [3.04, 1.55, 1.25], [1.85, 4.51, 3.54], [1.0, 3.72, 6.16], [5.93, 4.25, 6.57], [6.55, 5.89, 0.54], [10.61, 6.22, 10.55], [2.93, 0.33, 8.36], [10.31, 0.29, 8.02], [8.07, 1.71, 8.61], [2.33, 8.5, 7.16], [0.09, 2.22, 2.09], [8.76, 0.55, 6.12], [4.79, 5.58, 8.75], [2.75, 6.91, 9.7], [4.31, 0.15, 5.87], [1.09, 0.9, 5.92], [1.17, 10.62, 3.27], [0.63, 8.82, 9.1], [4.0, 5.74, 1.4], [7.9, 4.17, 9.12], [10.67, 6.16, 5.54], [6.47, 0.09, 1.02], [5.54, 2.63, 8.53], [6.4, 1.7, 6.13], [10.4, 9.88, 0.96], [8.36, 1.81, 0.93], [1.51, 7.33, 2.49], [0.17, 3.89, 8.63], [5.56, 6.7, 3.2], [8.52, 10.13, 9.76], [4.96, 8.41, 0.88], [0.28, 9.04, 5.5], [7.47, 6.67, 5.41], [5.18, 7.48, 6.62], [5.17, 0.27, 9.7], [3.55, 5.17, 6.49], [0.49, 1.17, 10.13], [5.63, 1.0, 3.58], [6.65, 10.05, 7.81], [6.99, 7.61, 8.97], [9.3, 6.9, 3.21], [1.44, 6.07, 7.57], [6.9, 9.22, 5.07], [9.1, 4.33, 1.03], [9.01, 8.89, 7.28], [9.59, 6.31, 7.93], [2.5, 9.81, 0.56], [3.19, 6.84, 4.63], [1.63, 4.32, 0.69]], "Ti": [[9.01, 3.03, 2.45], [4.33, 3.94, 7.87]], "Y": [[7.34, 7.99, 3.2], [6.39, 2.02, 10.47], [5.32, 5.79, 5.2], [4.42, 10.58, 1.77], [2.57, 9.91, 5.16], [1.59, 2.07, 7.85], [3.21, 3.53, 2.02], [0.82, 2.37, 4.28], [9.57, 2.85, 10.06], [0.26, 5.5, 1.97], [8.44, 6.15, 9.94], [0.01, 8.78, 3.17]]}}, "density": {"method": "The volume that VASP's r²SCAN+rVV10 gave after the learned potential's quench.", "known_error": "It was 4% from the measured density (root mean square) in 45 oxide glasses and dense films.", "g_per_cm3": 7.24}, "thermal_conductivity": {"method": "Calculated by the harmonic theory of Allen and Feldman, in r²SCAN+rVV10 without spin, by our plane-wave PAW DFT code. That relaxed the cell's atoms again at its volume, to 0.003 eV/Å, and found its force constants by perturbation theory, at 500 eV and Γ. They were interpolated to 4×4×4 wavevectors, with the long-ranged forces of the Born charges. A mode's diffusivity sums its couplings to the others by the heat flux, and we gave that sum's delta function a Gaussian's standard deviation of 1.2 meV, which is four spacings of the lower half of the modes. The modes have Bose–Einstein statistics, and the structure is frozen at every temperature. Anharmonicity, the long free paths of sound waves, any electrons' heat and a film's interfaces are left out.", "known_error": "It usually reads low, and it failed its check on films. For about 55 bulk oxide glasses at room temperature, it gave a median 0.8 of the measured value, and 0.65 to 1.1 for eight in ten. About a quarter of those were measured as diffusivities, which we multiplied by our own heat capacities. For 19 oxide and nitride films the median was 0.8 too, but that range was 0.5 to 1.6, and it predicted the changes between one laboratory's films no better than assuming none. In–Zn and In–Ga–Zn oxides read 0.45 to 0.75, and no oxide of Hf or Zr could be checked. Other temperatures are nearly unchecked, and the cold values can be much lower still, as Si₃N₄'s was at 100 K.", "at_300_k_w_per_m_k": 0.835, "along_x_y_and_z_at_300_k_w_per_m_k": [0.854, 0.793, 0.858], "by_temperature_w_per_m_k": {"100 K": 0.402, "150 K": 0.564, "200 K": 0.686, "250 K": 0.773, "300 K": 0.835, "400 K": 0.911, "500 K": 0.953, "600 K": 0.978}}, "dielectric_response": {"method": "Perturbation theory in r²SCAN+rVV10 by our DFT code, on a shifted 2×2×2 mesh, with the ions' part from the harmonic modes at Γ. One soft mode can dominate that part in a cell.", "known_error": "These weren't themselves checked against measurements. In 356 oxide cells both constants were a median 2% above those of a method in VASP, whose static constant erred by about 25% against measured oxides. That one was 1.6 to 1.8 times too high for five of nine films with much La or Zr, and only 0.4 to 0.6 of the four highest measured constants, those of Nb₂O₅, SrTa₂O₆, LaLuO₃ and a bismuth borate.", "electronic_dielectric_constant": 4.17, "static_dielectric_constant": 22.5, "mean_born_charges_e": {"Al": 3.0, "Hf": 4.93, "O": -2.46, "Ti": 5.06, "Y": 3.88}}, "run_times": ["r²SCAN+rVV10 relaxation, perturbation theory with a field and Allen–Feldman sums in our DFT code (97 atoms): 665 s on 16 vCPUs (AMD EPYC)."]}